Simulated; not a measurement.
{"defect": "a vacancy of N", "passivant": "Cl", "place": "0.1 Å into the Si from interface 1, Si(001) under Si₃N₄", "stack": "Si₃N₄ on Si(001)", "series": ["the passivants of one N vacancy (at N219, a vacancy of N) in a stack of Si₃N₄ on Si(001), by the passivant"], "model": "The clean cell has 253 atoms and is 11.5 × 11.5 Å in the plane. It repeats 19 Å of Si and 10 Å of amorphous Si₃N₄, with no vacuum. In the plane the Si has r²SCAN's lattice constant (a = 5.444 Å). The film is one small network of about 2.9 g/cm³, which stands in for the glass. 12% of its atoms are H, which its band edges and permittivity leave out. The channel's atoms with one, two and three bonds to N number 1, 6 and 2 at interface 1, and 2, 5 and 3 at interface 2. The cell has one twofold N atom and one fourfold N atom. The cell is one of 48 networks that were annealed by switching bonds under a model of springs, with 18 H atoms on chosen sorts of site. The learned potential PET-MAD relaxed the lowest, and r²SCAN chose among eight for a low energy, a clean gap, a small field in the channel and a usual density. The cell was aged until 47 anneals and pushes with PET-MAD proposed nothing that r²SCAN put 0.01 eV lower. r²SCAN then relaxed its atoms and its period. A real interface has many local structures, and this is only one.", "method": "Plane-wave PAW DFT in our DFT code, with waves that fade out about a cutoff of 510 eV and end at 561, the one k-point (¼, ¼, ¼) and 0.01 eV of Gaussian smearing. The meta-GGA r²SCAN and the screened hybrid HSE06 each relaxed all the atoms, at a fixed lattice. The learned potential PET-MAD, which knows no charge, relaxed 72 starts of the bare defect and 48 with the passivant, and proposed their forms. Rough neutral single points, and then the relaxed states' orbitals, suggested which charges could be stable with the Fermi level between about -1.5 and 2.7 eV on HSE06's scale below. No charge past ±4 was tried, nor past ±2 in a cell that differs from the clean one only by an O atom or an added H. r²SCAN relaxed the likeliest forms, and any that were built by rule, with the charge +3, +2, +1, 0, −1, −2 or −3 when bare and +2, +1, 0, −1 or −2 with the passivant. In each charge that the bare defect or the passivated one held, it also relaxed any new form among the lowest two that another learned potential found from those forms and 32 or more distortions. For the bare and the passivated defect that search had two rounds, whose starts and forms are counted together, repeats included. The second had more and other distortions, and handed up to twice as many forms to r²SCAN. HSE06 relaxed the lowest of them, and further starts. Each charge's lowest state was then solved again with a free spin and a search for lower electronic states. A charge counts only if it stays at the defect, and its periodic images are removed by this study's own solution of Komsa and Pasquarello's model for layered dielectrics. The single points are only of the charges that HSE06 holds. So small a cell can't show a shallow level. A layer's band edges are calculated apart, in the same functional on a k-mesh, and lined up by the potential at its inner atoms. They are the bulk material's, and lack a thin layer's confinement, though a monolayer's are those of the lone sheet. A crystal's have r²SCAN's shift from spin–orbit coupling, which nothing else has, and a glass's lie in the tails of its bands. No energy has vibrations or temperature.", "known_errors": "Against 10 measured activation energies of H₂'s reaction with dangling bonds and of the H's loss, with zero-point terms, HSE06 was 0.35 eV off on average (16% of their size). That missed our marks, but beat predicting no change between like cases. The others' mean misses were: HISS 0.36 eV (17%), r²SCAN 0.39 eV (18%). At the Si and Ge of a channel, its barriers counted from H₂ in the gas were on average 0.33 eV too low (21%), and its energies to free an H atom 0.48 eV too high (18%). Some of the measured barriers count from H₂ dissolved in the oxide, which could move that first error by 0.1 eV (6%) either way. Those are all in Si, SiGe, SiC or SiO₂, and no other material's, passivant's or step's energy was checked. r²SCAN's anharmonic X–H stretches were on average 2.6% from 12 measured ones, some of them on free surfaces. That failed our check, as it did no better between like cases than predicting no change. Against 10 measured levels of dangling bonds at Si and SiC under SiO₂, HSE06 was 0.58 eV off on average (28% of the gap). That failed our check, as it did no better between like cases than predicting no change. On Si its +1/0 levels were on average 0.31 eV too low (28%), and its 0/−1 levels 0.13 eV too high (12%). On SiC those of a C adatom over a second-layer C, which may not be the measured centre, were 2.01 eV too high (62%). Against 46 measured levels of main-group defects in bulk crystals, placed in the middle of such stacks' channels, HSE06 gave a value for 43, and was 0.13 eV off on average (7% of the gap). That missed our marks, but beat predicting no change between like cases. Against 24 measured levels of transition metals placed likewise, HSE06 was 0.18 eV off on average (13% of the gap). That passed our check. Against 9 measured levels in insulators, which are less surely assigned, HSE06 gave a value for 7, and was 0.54 eV off on average (8% of the insulator's calculated gap), mostly too low. That missed our marks, but beat predicting no change between like cases. Against 36 measured valence offsets at insulators, HSE06 was 0.73 eV off on average (36% of their size), mostly too low. That missed our marks, but beat predicting no change between like cases. HSE06's isotropic hyperfine couplings were a median of 22% from 9 measured ones. That missed our marks, but beat predicting no change between like cases. This stack's HSE06 barrier for holes from Si into amorphous Si₃N₄, as a mean over its interfaces, is 0.43 eV (23%) under the median of 5 laboratories' measurements. This stack's HSE06 barrier for electrons from the valence edge of Si into amorphous Si₃N₄, as a mean over its interfaces, is 0.20 eV (6%) under one laboratory's measurement. At the nitride's K centre (a dangling bond on Si with three N behind it), HSE06 had the neutral's spin on that Si, as measured, at 6 of 6 sites, and the measured negative U at 2 of 6 sites (with no value at 1). The mean of its two levels was 1.22 eV too low (27% of the gap). This is no independent check. A 4×4 k-mesh moved r²SCAN's formation energies of seven defects by up to 0.03 eV (about 1%) in a stack on Si that is 12 Å wide, and a Si vacancy's by 0.18 eV (about 5%) in one of 11 Å. The search for forms had one round unless the method says two, and it can miss a lower one, above all in a glass. After one round, a harder search put some charge over 0.1 eV lower in r²SCAN in 18 of 70 random defects, by 0.55 eV on average (19% of those formation energies) and up to 1.3. After two, a third round did so in 8 of 50 others, by 0.47 eV on average (23% of those formation energies) and up to 1.0. A state with fewer than two unpaired electrons had our DFT code's light search for lower electronic states, and its standard one lowered none of 180 such states. In 139 defects, VASP's r²SCAN levels on the same structures differed by 0.02 eV on average (0.8% of the first layer's HSE06 gap). In 73 cases drawn at random, a wider search from another seed found a passivated form over 0.1 eV lower in r²SCAN for 21, by up to 3.44 eV (74% of its binding energy). In 69 cases, VASP's r²SCAN binding energy on the same structures differed by 0.03 eV on average (0.5%).", "notes": ["In HSE06's charge 0 the passivated vacancy has moved or spread, by the test that the bare one has. Such a charge's energies and levels include that rearrangement.", "With the passivant: In HSE06 these atoms have left their sites in the clean stack, by up to 1.8 Å: in charge 0, N225; in charge −2, Si109. The energies and levels of such a charge include that rearrangement.", "With the passivant: At a level outside the gap of Si, one of the two charges would in time give its carrier to those bands. It stays at the defect here, since this thin cell's gap is wider or its own atoms hold it."], "conventions": "Edges, levels and orbitals count from each functional's own valence edge of Si, where that layer comes nearest to the bare defect. A built-in field makes that edge vary with depth, which moves any energy that changes the charge. A binding energy is what it takes to remove the passivant, and a reaction energy is negative where passivation gives energy off. An energy at an edge or at mid-gap has the Fermi level there in Si, and each defect in its lowest held charge. Atoms keep their numbers in the clean stack, added ones follow those, and z runs across the layers. Each near atom is at its periodic image nearest the defect, so a bond may cross the cell's edge. An IAO charge is an atom's charge in our DFT code's intrinsic atomic orbitals.", "band_edges_eV": {"HSE06": {"Si": {"valence": 0.0, "conduction": 1.13}, "amorphous Si₃N₄": {"valence": -1.51, "conduction": 2.94}}, "HISS": {"Si": {"valence": 0.0, "conduction": 1.41}, "amorphous Si₃N₄": {"valence": -1.79, "conduction": 3.49}}, "TASK": {"Si": {"valence": 0.0, "conduction": 1.0}, "amorphous Si₃N₄": {"valence": -1.4, "conduction": 3.11}}, "r²SCAN": {"Si": {"valence": 0.0, "conduction": 0.76}, "amorphous Si₃N₄": {"valence": -1.17, "conduction": 2.39}}, "G₀W₀ from HSE06, in the bulk crystal, on HSE06's scale, with no like correction to the defect's levels": {"known_error": "G₀W₀'s edges aren't shown to be better than the hybrids'. It has no vertex terms or vibrations, its gap of Si is 1.41 eV, or 26% over the 1.12 measured at room temperature, and a start from r²SCAN made seven crystals' gaps 6 to 15% narrower.", "Si": {"valence": -0.55, "conduction": 0.86}}}, "binding_energy_eV": {"against a free Cl atom": {"with both in charge +1": {"HSE06": 3.36, "HISS": 3.52, "r²SCAN": 3.53}, "with both in charge 0": {"HSE06": 3.73, "HISS": 3.87, "r²SCAN": 3.84}, "with both in charge −1": {"HSE06": 2.43, "HISS": 2.58, "r²SCAN": 2.67}, "at the valence edge": {"HSE06": 3.6, "HISS": 3.96, "r²SCAN": 3.74}, "at mid-gap": {"HSE06": 3.73, "HISS": 3.87, "r²SCAN": 3.84}, "at the conduction edge": {"HSE06": 3.41, "HISS": 3.64, "r²SCAN": 3.64}}}, "reaction_energy_at_mid-gap_eV": {"exchanging atoms with Cl₂ molecules": {"HSE06": -2.43, "HISS": -2.67, "r²SCAN": -2.54}, "from HCl, giving off 1/2 H₂": {"HSE06": -1.45, "HISS": -1.65, "r²SCAN": -1.58}}, "effect on the gap of Si": {"bare, it has a deep level in the gap; with the passivant, it has a deep level in the gap": ["HSE06", "HISS"], "bare, it has a deep level in the gap; with the passivant, it is neutral across the gap": ["TASK", "r²SCAN"]}, "lowest_held_charges_as_the_Fermi_level_rises_through_that_gap": {"bare": {"HSE06": ["+1", "0", "−1"], "HISS": ["+1", "0", "−1"], "TASK": ["+1", "0", "−1"], "r²SCAN": ["+1", "0", "−1"]}, "passivated": {"HSE06": ["+2", "0"], "HISS": ["+2", "0"], "TASK": ["0"], "r²SCAN": ["0"]}}, "charge_transition_levels_eV": {"bare": {"+1/0": {"HSE06": 0.36, "HISS": 0.54, "TASK": 0.07, "r²SCAN": 0.1}, "0/−1": {"HSE06": 0.8, "HISS": 1.17, "TASK": 0.51, "r²SCAN": 0.55}}, "passivated": {"+2/+1, which are never the lowest together in HSE06": {"HSE06": 0.24, "HISS": 0.45, "TASK": -0.03, "r²SCAN": -0.06}, "+2/0": {"HSE06": 0.11, "HISS": 0.31, "TASK": -0.18, "r²SCAN": -0.14}, "+1/0, which are never the lowest together in HSE06": {"HSE06": -0.02, "HISS": 0.18, "TASK": -0.33, "r²SCAN": -0.21}, "0/−1, which are never the lowest together in HSE06": {"HSE06": 2.1, "HISS": 2.46, "TASK": 1.96, "r²SCAN": 1.72}, "0/−2": {"HSE06": 1.8, "HISS": 2.18, "TASK": 1.68, "r²SCAN": 1.45}, "−1/−2, which are never the lowest together in HSE06": {"HSE06": 1.5, "HISS": 1.9, "TASK": 1.39, "r²SCAN": 1.19}}}, "agreement_of_the_functionals": {"spread_of_the_binding_energy_at_mid-gap": "0.14 eV, or 4% of HSE06's binding energy", "all_give_the_reaction_with_the_elements_one_sign": true}, "bare_at_mid-gap_in_HSE06": [{"charge": "0", "net_spin_moment_mu_B": 1, "atoms": [{"atom": "Si186", "bonds_angstrom": {"N239": 1.719, "N133": 1.741, "N229": 1.756}, "bond_angles_degrees": [95.2, 103.1, 128.0], "iao_charge": 1.15, "iao_charge_in_the_clean_stack": 1.45}, {"atom": "Si112", "bonds_angstrom": {"N225": 1.786, "Si103": 2.355, "Si104": 2.496}, "bond_angles_degrees": [96.2, 103.9, 109.6], "iao_charge": 0.34, "iao_charge_in_the_clean_stack": 0.82}, {"atom": "Si109", "bonds_angstrom": {"N211": 1.774, "Si100": 2.319, "Si105": 2.401}, "bond_angles_degrees": [103.0, 114.8, 125.4], "iao_charge": 0.37, "iao_charge_in_the_clean_stack": 0.8}], "distances_across_the_defect_angstrom": {"Si186–Si112": 2.81, "Si112–Si109": 3.44, "Si186–Si109": 3.87}, "largest_move_of_a_host_atom_angstrom": {"within 5 Å": 0.5, "beyond": 0.16}, "hirshfeld_spins": {"Si109": 0.43, "N211": 0.07}, "hyperfine_couplings_MHz": [{"atom": "Si109", "isotope": "Si-29", "isotropic": -227.0, "principal_values": [-337.0, -173.4, -170.7]}, {"atom": "Si186", "isotope": "Si-29", "isotropic": -73.5, "principal_values": [-83.9, -68.6, -67.8]}, {"atom": "Si105", "isotope": "Si-29", "isotropic": -25.0, "principal_values": [-33.5, -22.3, -19.1]}, {"atom": "Si112", "isotope": "Si-29", "isotropic": 13.1, "principal_values": [8.8, 10.6, 19.8]}], "localised_orbitals": [{"eV": 0.03, "spin": "up", "filling": 1.0, "share_on_the_near_atoms": 0.6, "largest_shares": {"Si109": 0.3, "N211": 0.06, "Si112": 0.06, "Si105": 0.05}}, {"eV": 1.25, "spin": "down", "filling": 0.0, "share_on_the_near_atoms": 0.6, "largest_shares": {"Si109": 0.27, "Si112": 0.08, "Si186": 0.05, "Si105": 0.05}}], "included_correction_for_periodic_images_eV": 0.0}], "passivated_in_HSE06": [{"charge": "+2", "net_spin_moment_mu_B": 0, "atoms": [{"atom": "Cl254", "bonds_angstrom": {"Si112": 2.228, "Si109": 2.4}, "bond_angles_degrees": [118.0], "iao_charge": -0.17}], "new_bonds_angstrom": {"Si109–Cl254": 2.4, "Si112–Cl254": 2.23}, "largest_move_of_a_host_atom_angstrom": {"within 5 Å": 0.87, "beyond": 0.37}, "included_correction_for_periodic_images_eV": 0.32}, {"charge": "+1", "net_spin_moment_mu_B": 1, "atoms": [{"atom": "Cl254", "bonds_angstrom": {"Si112": 2.246, "Si109": 2.368}, "bond_angles_degrees": [117.2], "iao_charge": -0.15}, {"atom": "Si186", "bonds_angstrom": {"N239": 1.692, "N133": 1.724, "N229": 1.748}, "bond_angles_degrees": [105.2, 108.9, 128.8], "iao_charge": 1.11, "iao_charge_in_the_clean_stack": 1.45}], "new_bonds_angstrom": {"Si109–Cl254": 2.37, "Si112–Cl254": 2.25}, "largest_move_of_a_host_atom_angstrom": {"within 5 Å": 0.81, "beyond": 0.89}, "hirshfeld_spins": {"Si186": 0.42, "N133": 0.08, "N229": 0.07}, "hyperfine_couplings_MHz": [{"atom": "Si186", "isotope": "Si-29", "isotropic": -469.4, "principal_values": [-576.0, -417.1, -415.0]}, {"atom": "Si158", "isotope": "Si-29", "isotropic": -60.7, "principal_values": [-62.1, -60.1, -59.7]}, {"atom": "N229", "isotope": "N-14", "isotropic": 34.7, "principal_values": [31.7, 32.0, 40.4]}, {"atom": "Cl254", "isotope": "Cl-35", "isotropic": 26.1, "principal_values": [21.3, 21.5, 35.4]}], "included_correction_for_periodic_images_eV": 0.07}, {"charge": "0", "net_spin_moment_mu_B": 0, "atoms": [{"atom": "Cl254", "bonds_angstrom": {"Si109": 2.097}, "iao_charge": -0.27}, {"atom": "Si110", "bonds_angstrom": {"N201": 1.774, "Si102": 2.294, "Si101": 2.416, "Si112": 2.575}, "bond_angles_degrees": [95.2, 99.8, 111.4, 112.4, 113.8, 125.0], "iao_charge": 0.37, "iao_charge_in_the_clean_stack": 0.8}, {"atom": "N225", "bonds_angstrom": {"Si184": 1.741, "Si112": 1.762, "Si186": 1.807}, "bond_angles_degrees": [84.4, 115.5, 158.8], "iao_charge": -1.08, "iao_charge_in_the_clean_stack": -1.06}], "new_bonds_angstrom": {"Si109–Cl254": 2.1, "Si110–Si112": 2.58, "Si186–N225": 1.81}, "broken_bonds_angstrom": {"Si110–N225": 3.71}, "largest_move_of_a_host_atom_angstrom": {"within 5 Å": 1.78, "beyond": 0.43}, "included_correction_for_periodic_images_eV": 0.0, "near_atoms_angstrom": {"Cl254": [0.0, 0.0, 0.0], "Si109": [-0.86, 1.68, -0.92], "N225": [-1.6, -2.24, 0.55], "N211": [-1.61, 2.45, 0.47], "Si105": [1.23, 1.8, -2.12], "Si112": [-1.04, -2.74, -1.04], "N224": [2.21, 0.45, 2.25], "Si186": [-2.36, -1.19, 1.81], "N239": [-2.47, 0.51, 2.01], "N245": [1.09, 2.89, 0.96], "Si104": [1.01, -2.08, -2.27], "Si181": [-0.47, 2.8, 1.8], "N248": [3.34, -0.7, -0.05], "Si114": [3.28, 0.98, -0.86], "Si163": [2.44, 2.05, 1.7], "Si97": [1.08, -0.12, -3.62], "Si174": [-3.13, 1.93, 1.2], "Si184": [-1.88, -3.52, 1.69], "N201": [-0.07, 5.2, -0.03], "Si110": [-0.55, -5.25, -1.34], "Si102": [1.29, -5.64, -2.64], "Si101": [-2.63, 5.6, -2.35]}}, {"charge": "−1", "net_spin_moment_mu_B": 1, "atoms": [{"atom": "Cl254", "bonds_angstrom": {"Si112": 2.11}, "iao_charge": -0.27}, {"atom": "Si109", "bonds_angstrom": {"N211": 1.76, "Si100": 2.305, "Si105": 2.409}, "bond_angles_degrees": [105.9, 116.8, 133.4], "iao_charge": 0.41, "iao_charge_in_the_clean_stack": 0.8}], "new_bonds_angstrom": {"Si112–Cl254": 2.11}, "largest_move_of_a_host_atom_angstrom": {"within 5 Å": 1.21, "beyond": 0.94}, "hirshfeld_spins": {"Si109": 0.42, "Si105": 0.07}, "hyperfine_couplings_MHz": [{"atom": "Si109", "isotope": "Si-29", "isotropic": -298.2, "principal_values": [-403.9, -246.5, -244.3]}, {"atom": "Si105", "isotope": "Si-29", "isotropic": -105.6, "principal_values": [-111.0, -103.2, -102.5]}, {"atom": "Si92", "isotope": "Si-29", "isotropic": -42.1, "principal_values": [-44.3, -41.9, -40.2]}, {"atom": "Si100", "isotope": "Si-29", "isotropic": -27.9, "principal_values": [-30.8, -27.1, -25.8]}], "localised_orbitals": [{"eV": 0.49, "spin": "up", "filling": 1.0, "share_on_the_near_atoms": 0.59, "largest_shares": {"Si186": 0.29, "Si109": 0.08, "N229": 0.06, "N133": 0.05}}, {"eV": 0.56, "spin": "down", "filling": 1.0, "share_on_the_near_atoms": 0.6, "largest_shares": {"Si186": 0.36, "N229": 0.07, "N133": 0.07}}, {"eV": 0.74, "spin": "up", "filling": 1.0, "share_on_the_near_atoms": 0.57, "largest_shares": {"Si109": 0.29, "Si186": 0.08, "Si105": 0.05, "N211": 0.05}}], "included_correction_for_periodic_images_eV": 0.09}, {"charge": "−2", "net_spin_moment_mu_B": 0, "atoms": [{"atom": "Cl254", "bonds_angstrom": {"Si112": 2.102}, "iao_charge": -0.28}], "new_bonds_angstrom": {"Si112–Cl254": 2.1}, "largest_move_of_a_host_atom_angstrom": {"within 5 Å": 1.54, "beyond": 0.92}, "localised_orbitals": [{"eV": 0.75, "spin": "both", "filling": 1.0, "share_on_the_near_atoms": 0.59, "largest_shares": {"Si186": 0.35, "N229": 0.06, "N133": 0.06}}, {"eV": 1.2, "spin": "both", "filling": 1.0, "share_on_the_near_atoms": 0.49, "largest_shares": {"Si109": 0.29, "Si105": 0.07, "Si100": 0.06}}], "included_correction_for_periodic_images_eV": 0.28}], "higher_forms_with_the_passivant": {"charge +2": {"r²SCAN": [{"eV_higher": 0.85, "net_spin_moment_mu_B": 0, "new_bonds_angstrom": {"Si104–N225": 1.82, "Si109–Cl254": 2.43, "Si112–Si184": 2.39, "Si112–Cl254": 2.23}, "broken_bonds_angstrom": {"Si104–Si112": 3.02, "Si184–N225": 3.39}}, {"eV_higher": 0.96, "net_spin_moment_mu_B": 0, "new_bonds_angstrom": {"Si109–Cl254": 2.39, "Si112–Si186": 2.54, "Si112–Cl254": 2.24}, "broken_bonds_angstrom": {"Si104–Si112": 3.8}}]}, "charge +1": {"r²SCAN": [{"eV_higher": 0.28, "net_spin_moment_mu_B": 1, "new_bonds_angstrom": {"Si112–Cl254": 2.2, "Si186–Cl254": 2.36}}, {"eV_higher": 0.5, "net_spin_moment_mu_B": 1, "new_bonds_angstrom": {"Si109–Cl254": 2.38, "Si112–Cl254": 2.23}}, {"eV_higher": 0.71, "net_spin_moment_mu_B": 1, "new_bonds_angstrom": {"Si109–Cl254": 2.41, "Si186–Cl254": 2.38}}]}, "charge 0": {"r²SCAN": [{"eV_higher": 0.79, "net_spin_moment_mu_B": 0, "new_bonds_angstrom": {"Si109–Cl254": 2.18}}, {"eV_higher": 1.15, "net_spin_moment_mu_B": 0, "new_bonds_angstrom": {"Si112–Cl254": 2.22, "Si186–Cl254": 2.31}}, {"eV_higher": 1.61, "net_spin_moment_mu_B": 0, "new_bonds_angstrom": {"Si109–Cl254": 2.42, "Si186–Cl254": 2.29}}]}, "charge −1": {"r²SCAN": [{"eV_higher": 0.1, "net_spin_moment_mu_B": 1, "new_bonds_angstrom": {"Si112–Cl254": 2.11}}, {"eV_higher": 0.71, "net_spin_moment_mu_B": 1, "new_bonds_angstrom": {"Si186–Cl254": 2.1}}]}, "charge −2": {"r²SCAN": [{"eV_higher": 0.18, "net_spin_moment_mu_B": 0, "new_bonds_angstrom": {"Si112–Cl254": 2.23}}, {"eV_higher": 0.79, "net_spin_moment_mu_B": 0, "new_bonds_angstrom": {"Si186–Cl254": 2.08}}]}}, "run_times": ["r²SCAN relaxation in our DFT code, 34 runs (252 to 253 atoms): 48 to 564 s each on 16 vCPUs (AMD EPYC).", "search of the defect's forms with the learned potential PET-MAD, 4 runs (252 to 253 atoms): 177 to 531 s each on 16 vCPUs (AMD EPYC, Intel Xeon).", "r²SCAN single point with a search for lower states in our DFT code, 4 runs (252 to 253 atoms): 81 to 236 s each on 16 vCPUs (AMD EPYC, Intel Xeon).", "r²SCAN rough single points on the proposed forms in our DFT code, 12 runs (252 to 253 atoms): 42 to 129 s each on 16 vCPUs (AMD EPYC, Intel Xeon).", "relaxations with a learned potential, and not DFT, 16 runs (252 to 253 atoms): 3 to 13 s each on one shared H100.", "HSE06 relaxation in our DFT code (253 atoms): 280 s on 16 vCPUs (AMD EPYC).", "HSE06 single point with a search for lower states in our DFT code (253 atoms): 389 s on 32 vCPUs (AMD EPYC).", "HSE06 relaxation in our DFT code, 7 runs (252 to 253 atoms): 16 to 27 s each on one H100.", "HSE06 relaxation in our DFT code, 2 runs (252 atoms): 19 to 23 s each on one H200.", "HSE06 single point with a search for lower states in our DFT code, 7 runs (252 to 253 atoms): 30 to 39 s each on one H100.", "HSE06 single point with a search for lower states in our DFT code (252 atoms): 40 s on one H200.", "HISS single point with a search for lower states in our DFT code, 2 runs (252 atoms): 46 to 60 s each on one H200.", "HISS single point with a search for lower states in our DFT code (253 atoms): 376 s on 32 vCPUs (AMD EPYC).", "HISS single point with a search for lower states in our DFT code, 6 runs (252 to 253 atoms): 45 to 66 s each on one H100.", "TASK single point with a search for lower states in our DFT code, 4 runs (252 to 253 atoms): 80 to 235 s each on 16 vCPUs (AMD EPYC).", "r²SCAN relaxation in our DFT code, 37 runs (253 atoms): 10 to 34 s each on one H100.", "r²SCAN single point with a search for lower states in our DFT code, 5 runs (253 atoms): 11 to 16 s each on one H100.", "TASK single point with a search for lower states in our DFT code, 5 runs (253 atoms): 11 to 15 s each on one H100."]}